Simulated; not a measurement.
{"formula": "Mg2SbN3", "space_group": "Cmc2_1", "property": "band gap", "method": {"name": "HSE06, without phonons or spin–orbit coupling, but for the values that name the coupling", "program": "dft", "known_error": "In our tests on 150 semiconductors to which it gave 1 to 4 eV, HSE06 missed the measured gap by 0.3 eV on average, and was up to about 1 eV too narrow in ionic ones."}, "notes": ["The change that spin–orbit coupling makes to the gap is from HSE06 made self-consistent with it."], "structure": {"cell": {"a": 10.256, "b": 5.897, "c": 5.357}, "sites": [["Mg", "8b", 0.1703, 0.1622, 0], ["Sb", "4a", 0, 0.3245, 0.4942], ["N", "4a", 0, 0.347, 0.8752], ["N", "8b", 0.1605, 0.1745, 0.3894]], "relaxed_in": "r²SCAN", "starting_structure": "a calculated one from the Materials Project"}, "values": {"band_gap_eV": 2.7, "gap_type": "direct", "valence_top_at": "Γ", "conduction_bottom_at": "Γ", "least_direct_gap_eV": 2.7, "band_gap_with_spin_orbit_eV": 2.7, "least_direct_gap_with_spin_orbit_eV": 2.7}, "ground_state": {"method": "r²SCAN", "program": "dft", "energy_above_hull_meV_per_atom": 0, "band_gap_eV": 1.98, "band_gap_with_spin_orbit_eV": 1.98, "magnetic_order": "none"}, "run_times": {"this_property": ["HSE06 single point with band energies (12 atoms, 64 k-points, bands at 2 k-points): 31 s on 16 vCPUs (AMD EPYC).", "HSE06 single point (12 atoms, 3×3×3 k-mesh): 12 s on 16 vCPUs (AMD EPYC).", "HSE06+SOC single point (12 atoms, 3×3×3 k-mesh): 52 s on 16 vCPUs (AMD EPYC).", "Together these used 25 vCPU-minutes."]}}